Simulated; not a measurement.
{"material": "Ni₂Ga₃ on 3C-SiC(001)", "family": "contacts to silicon carbide", "design": {"semiconductor": "3C-SiC", "face": "(001)", "contact": "Ni2Ga3"}, "name": "Ni₂Ga₃ on 3C-SiC(001)", "semiconductor": "3C-SiC", "semiconductor_face": "(001)", "contact": "Ni2Ga3", "contact_structure": "relaxed from COD 7221118", "contact_space_group": "P-3m1", "spin": "none, so any magnetic order is left out", "terminating_element": null, "segregated_element": null, "method": "Periodic cells of alternating semiconductor and contact, each with two interfaces and its own orientation of the contact, which takes the strain. The learned potential PET-MAD chose each cell's endings and arrangement. Our DFT code then relaxed all but the semiconductor's middle in r²SCAN (PAW, 480 eV). A barrier joins r²SCAN's Fermi level to the bulk's HSE06 band edges through the electrostatic potential in that middle, with spin–orbit coupling in the valence edge. It and the interface energy are means of the cell's two interfaces. The interface energy is against the bulk semiconductor and the strained contact, whose strain energy is the learned potential's, at the chemical potentials given, which are in the middle of any range that is left free, and against the pure element for any added atoms. That with no reservoir has each cell at the potentials that favour it least, of those that the two crystals allow. A relaxation has settled once its forces are under 0.12 eV/Å and the next step promises under 0.03 eV, or once they are under 0.35 eV/Å and two steps have gained under 0.03 eV.", "check_against_measurements": {"summary": "This method failed its comparison with measurements on such contacts. Against 8 published barriers of cleanly laid or reacted contacts on bare 6H-SiC, it was 0.39 eV off (root mean square), and 0.18 eV too high on average. Seven more, on oxygen-covered 3C-SiC, were 0.71 eV too low. Over all 15, the difference between two contacts was 0.51 eV off, which is worse than the 0.41 eV of predicting none, and had the right sign in only 12 of 23 pairs that differ by 0.2 eV or more. Most compounds, and interface energies, are unchecked. The calculated gaps are 0.11 to 0.14 eV under the measured ones in Hara's thesis (Kyoto University). So these values are this method's, and aren't known to be a real contact's.", "properties": {}}, "notes": ["every interface is clean and at 0 K; the search lets the outer 3 to 4 Å of each crystal mix, which for a reactive metal can take up most or all of the contact, as that may be only 11 Å thick", "the search is short and can miss the lowest arrangement, and the barriers have no image lowering or band bending", "the k-mesh is shifted to leave out the zone's centre, so states at a band's very edge aren't sampled; a negative barrier means that the Fermi level lies in the band, and its size is rough", "VASP supplied the band edges' small steps from the k-mesh to the true extrema, and the spin–orbit shift"], "electron_barrier_eV": 0.6, "hole_barrier_eV": 1.62, "hse06_band_gap_eV": 2.22, "interface_energy_J_per_m2": 2.12, "interface_energy_with_no_reservoir_J_per_m2": 2.71, "values_are": "means over the cells", "cells_without_a_result": 0, "barrier_standard_error_eV": 0.16, "barrier_standard_error_is": "from the 0.27 eV by which such a contact's cells usually scatter", "chemical_potentials_against_the_elements_eV": {"Si": -0.36, "C": -0.36, "Ni": -0.53, "Ga": -0.35}, "cells": [{"contact_face": "(10-10)", "contact_strains_percent": [2.0, -4.7], "area_angstrom2": 75.8, "formula": "C72Ga51Ni37Si80", "electron_barrier_eV": 0.58, "hole_barrier_eV": 1.64, "interface_energy_J_per_m2": 2.03, "rough_electron_barriers_at_the_semiconductors_upper_and_lower_faces_from_the_field_in_its_middle_eV": [0.5, 0.66], "k_mesh": [4, 2, 1], "largest_force_eV_per_angstrom": 0.086, "relaxation_settled": true, "thickest_mixed_layer_angstrom": 0.0, "contact_atoms": 88, "contact_atoms_over_3.6_angstrom_from_the_semiconductors": 60, "structure_from_the_learned_potential": {"lattice_angstrom": [[-6.157, 0.0, 0.0], [-3.079, -12.314, 0.0], [0.705, 3.531, 37.374]], "species": ["Ga", "Ga", "Ga", "Ga", "Ga", "Ga", "Ga", "Ga", "Ga", "Ga", "Ga", "Ni", "Ni", "Ni", "Ni", "Ni", "Ni", "Ni", "Ni", "Si", "Si", "Si", "Si", "Si", "Si", "Si", "Si", "C", "C", "C", "C", "C", "C", "C", "C", "Si", "Si", "Si", "Si", "Si", "Si", "Si", "Si", "C", "C", "C", "C", "C", "C", "C", "C", "Si", "Si", "Si", "Si", "Si", "Si", "Si", "Si", "C", "C", "C", "C", "C", "C", "C", "C", "Si", "Si", "Si", "Si", "Si", "Si", "Si", "Si", "C", "C", "C", "C", "C", "C", "C", "C", "Si", "Si", "Si", "Si", "Si", "Si", "Si", "Si", "C", "C", "C", "C", "C", "C", "C", "C", "Si", "Si", "Si", "Si", "Si", "Si", "Si", "Si", "C", "C", "C", "C", "C", "C", "C", "C", "Si", "Si", "Si", "Si", "Si", "Si", "Si", "Si", "C", "C", "C", "C", "C", "C", "C", "C", "Si", "Si", "Si", "Si", "Si", "Si", "Si", "Si", "C", "C", "C", "C", "C", "C", "C", "C", "Si", "Si", "Si", "Si", "Si", "Si", "Si", "Si", "C", "C", "C", "C", "C", "C", "C", "C", "Si", "Si", "Si", "Si", "Si", "Si", "Si", "Si", "Ni", "Ni", "Ni", "Ni", "Ni", "Ga", "Ga", "Ga", "Ga", "Ga", "Ga", "Ga", "Ga", "Ni", "Ni", "Ni", "Ga", "Ni", "Ga", "Ga", "Ga", "Ni", "Ni", "Ni", "Ni", "Ga", "Ga", "Ga", "Ga", "Ga", "Ga", "Ga", "Ga", "Ga", "Ga", "Ga", "Ga", "Ni", "Ni", "Ni", "Ni", "Ni", "Ni", "Ni", "Ni", "Ga", "Ga", "Ga", "Ga", "Ga", "Ga", "Ga", "Ga", "Ga", "Ga", "Ga", "Ga", "Ni", "Ni", "Ni", "Ni", "Ni", "Ni", "Ni", "Ni", "Ga", "Ga", "Ga", "Ga"], "cartesian_positions_angstrom": [[-6.308, -11.598, -14.451], [-2.696, -8.696, -14.43], [-0.62, -2.26, -14.442], [-4.95, -5.768, -14.042], [-1.654, -6.148, -13.316], [-4.489, -3.113, -13.208], [-4.224, -12.251, -13.205], [-4.87, -9.091, -13.061], [-4.887, -0.056, -12.63], [-2.012, -3.47, -12.581], [-7.267, -9.051, -12.586], [-3.559, -5.188, -12.113], [-5.902, -7.131, -12.056], [-6.327, -1.917, -12.092], [-6.035, -11.041, -12.086], [-2.986, -1.368, -12.07], [-6.12, -4.626, -12.045], [-3.079, -7.72, -12.083], [-3.112, -10.41, -12.057], [-4.642, -1.566, -10.421], [-7.662, -7.64, -10.399], [-1.537, -4.646, -10.377], [-4.596, -10.756, -10.363], [-7.669, -10.766, -10.392], [-1.56, -1.547, -10.347], [-4.547, -7.646, -10.357], [-4.719, -4.647, -10.319], [-4.632, -0.01, -9.289], [-4.631, -3.084, -9.272], [-7.658, -9.208, -9.29], [-4.604, -9.209, -9.27], [-4.604, -12.307, -9.263], [-1.576, -3.096, -9.255], [-1.548, -6.151, -9.243], [-4.619, -6.153, -9.196], [-3.084, 0.004, -8.194], [-3.053, -9.223, -8.192], [-6.15, 0.003, -8.18], [-6.177, -3.08, -8.177], [-6.141, -9.221, -8.18], [-3.098, -3.083, -8.169], [-3.078, -6.149, -8.142], [-6.165, -6.157, -8.144], [-6.153, -10.77, -7.099], [-3.068, -10.766, -7.097], [-3.088, -1.534, -7.094], [-6.163, -1.537, -7.091], [-3.069, -7.699, -7.078], [-6.164, -4.611, -7.074], [-6.157, -7.699, -7.07], [-3.085, -4.61, -7.066], [-4.613, -10.772, -6.002], [-4.622, -1.537, -5.994], [-7.69, -10.772, -5.997], [-1.545, -1.535, -5.997], [-4.613, -7.699, -5.987], [-4.624, -4.614, -5.982], [-7.694, -7.699, -5.982], [-1.543, -4.61, -5.981], [-7.695, -9.238, -4.898], [-1.54, -6.154, -4.898], [-1.541, -3.072, -4.898], [-4.617, -9.238, -4.902], [-4.618, -6.157, -4.899], [-4.619, -3.074, -4.899], [-4.618, 0.002, -4.905], [-1.539, 0.003, -4.906], [-6.157, -12.314, -3.81], [-6.157, -9.236, -3.81], [-6.157, -6.157, -3.81], [-3.079, -12.314, -3.81], [-3.079, -9.236, -3.81], [-3.079, -6.157, -3.81], [-3.079, -3.079, -3.81], [-6.157, -3.079, -3.81], [-6.157, -10.775, -2.721], [-6.157, -7.696, -2.721], [-6.157, -4.618, -2.721], [-3.079, -10.775, -2.721], [-3.079, -7.696, -2.721], [-3.079, -4.618, -2.721], [-3.079, -1.539, -2.721], [-6.157, -1.539, -2.721], [-1.539, -1.539, -1.633], [-4.618, -10.775, -1.633], [-4.618, -7.696, -1.633], [-4.618, -1.539, -1.633], [-7.696, -10.775, -1.633], [-7.696, -7.696, -1.633], [-1.539, -4.618, -1.633], [-4.618, -4.618, -1.633], [-1.539, 0.0, -0.544], [-4.618, -9.236, -0.544], [-4.618, -6.157, -0.544], [-4.618, 0.0, -0.544], [-7.696, -9.236, -0.544], [-1.539, -6.157, -0.544], [-1.539, -3.079, -0.544], [-4.618, -3.079, -0.544], [-6.157, -3.079, 0.544], [-3.079, -12.314, 0.544], [-3.079, -9.236, 0.544], [-3.079, -3.079, 0.544], [-6.157, -12.314, 0.544], [-6.157, -9.236, 0.544], [-6.157, -6.157, 0.544], [-3.079, -6.157, 0.544], [-6.157, -1.539, 1.633], [-3.079, -10.775, 1.633], [-3.079, -7.696, 1.633], [-3.079, -1.539, 1.633], [-6.157, -10.775, 1.633], [-6.157, -7.696, 1.633], [-6.157, -4.618, 1.633], [-3.079, -4.618, 1.633], [-4.618, -4.618, 2.721], [-4.618, -1.539, 2.721], [-7.696, -10.775, 2.721], [-1.539, -4.618, 2.721], [-1.539, -1.539, 2.721], [-4.618, -10.775, 2.721], [-4.618, -7.696, 2.721], [-7.696, -7.696, 2.721], [-4.618, -3.079, 3.81], [-7.696, -12.314, 3.81], [-7.696, -9.236, 3.81], [-1.539, -3.079, 3.81], [-4.618, -12.314, 3.81], [-4.618, -9.236, 3.81], [-4.618, -6.157, 3.81], [-1.539, -6.157, 3.81], [-3.076, -6.163, 4.899], [-3.078, -3.081, 4.897], [-6.158, -12.321, 4.896], [-6.157, -6.166, 4.9], [-6.161, -3.078, 4.891], [-3.078, -12.318, 4.895], [-3.076, -9.232, 4.903], [-6.155, -9.227, 4.904], [-6.165, -4.62, 5.97], [-6.153, -10.775, 5.982], [-3.077, -4.624, 5.986], [-3.072, -10.779, 5.989], [-6.168, -1.543, 5.989], [-3.09, -1.545, 5.998], [-3.07, -7.695, 6.01], [-6.146, -7.693, 6.023], [-4.632, -4.624, 7.049], [-4.616, -10.78, 7.064], [-7.684, -10.788, 7.07], [-1.533, -4.625, 7.071], [-1.546, -1.54, 7.082], [-4.637, -1.563, 7.085], [-7.693, -7.683, 7.114], [-4.594, -7.679, 7.122], [-4.654, -3.105, 8.153], [-4.64, -12.314, 8.157], [-1.564, -3.069, 8.166], [-4.626, -0.032, 8.165], [-7.66, -9.239, 8.174], [-4.617, -6.119, 8.184], [-4.578, -9.244, 8.188], [-7.68, -6.148, 8.211], [-6.197, -3.335, 9.188], [-3.092, -12.094, 9.203], [-3.03, -9.549, 9.208], [-3.08, -5.723, 9.216], [-6.115, -9.336, 9.285], [-3.097, -0.012, 9.284], [-3.112, -3.201, 9.29], [-6.13, -6.146, 9.358], [-5.535, -7.839, 10.902], [-6.315, -10.869, 10.954], [-3.229, -1.534, 11.004], [-2.819, -10.769, 11.037], [-6.63, -4.566, 11.027], [-5.452, -2.51, 11.325], [-3.153, -6.688, 11.35], [-1.257, -0.299, 11.382], [-7.673, -8.775, 11.418], [-2.541, -3.484, 12.092], [-4.477, -9.643, 12.247], [-4.746, -0.141, 12.302], [-6.669, -6.494, 12.375], [-2.286, -5.411, 13.428], [-4.391, -2.356, 13.43], [-3.686, -11.606, 13.5], [-6.36, -3.918, 13.468], [-6.129, -8.553, 13.517], [-7.977, -10.1, 13.628], [-2.482, -0.874, 13.606], [-4.189, -7.015, 13.606], [-3.828, -9.204, 14.701], [-6.137, -6.106, 14.724], [-2.199, -3.074, 14.665], [-7.593, -12.299, 14.748], [-8.081, -7.639, 14.777], [-4.198, -4.546, 14.743], [-6.406, -1.536, 14.73], [-5.702, -10.759, 14.762], [-5.562, -8.129, 15.887], [-1.702, -5.024, 15.887], [-3.928, -1.971, 15.877], [-3.198, -11.203, 15.892], [-2.995, -8.55, 17.048], [-5.309, -5.449, 17.04], [-1.41, -2.406, 17.014], [-6.802, -11.639, 17.051], [-7.258, -6.994, 17.078], [-3.398, -3.921, 17.105], [-5.661, -0.873, 17.089], [-4.915, -10.094, 17.088], [-8.797, -10.775, 18.238], [-4.985, -7.672, 18.221], [-7.287, -4.576, 18.266], [-3.39, -1.526, 18.242], [-6.916, -9.214, 18.268], [-3.09, -6.119, 18.279], [-5.368, -3.044, 18.34], [-4.571, -12.305, 18.293], [-4.392, -9.672, 19.41], [-6.728, -6.592, 19.414], [-2.854, -3.474, 19.481], [-5.124, -0.446, 19.451], [-7.967, -10.124, 20.523], [-4.209, -7.001, 20.528], [-6.513, -3.904, 20.598], [-2.573, -0.866, 20.552], [-6.124, -8.569, 20.643], [-2.294, -5.468, 20.609], [-4.53, -2.397, 20.782], [-3.743, -11.616, 20.689], [-7.551, -12.358, 21.784], [-3.84, -9.184, 21.697], [-6.217, -6.101, 21.723], [-2.28, -2.969, 21.901], [-5.737, -10.767, 21.872], [-8.131, -7.699, 21.784], [-4.306, -4.611, 21.763], [-6.521, -1.452, 21.789]]}, "structure_relaxed_in_r2scan": {"lattice_angstrom": [[-6.157, 0.0, 0.0], [-3.079, -12.314, 0.0], [0.712, 3.594, 37.285]], "species": ["Ga", "Ga", "Ga", "Ga", "Ga", "Ga", "Ga", "Ga", "Ga", "Ga", "Ga", "Ni", "Ni", "Ni", "Ni", "Ni", "Ni", "Ni", "Ni", "Si", "Si", "Si", "Si", "Si", "Si", "Si", "Si", "C", "C", "C", "C", "C", "C", "C", "C", "Si", "Si", "Si", "Si", "Si", "Si", "Si", "Si", "C", "C", "C", "C", "C", "C", "C", "C", "Si", "Si", "Si", "Si", "Si", "Si", "Si", "Si", "C", "C", "C", "C", "C", "C", "C", "C", "Si", "Si", "Si", "Si", "Si", "Si", "Si", "Si", "C", "C", "C", "C", "C", "C", "C", "C", "Si", "Si", "Si", "Si", "Si", "Si", "Si", "Si", "C", "C", "C", "C", "C", "C", "C", "C", "Si", "Si", "Si", "Si", "Si", "Si", "Si", "Si", "C", "C", "C", "C", "C", "C", "C", "C", "Si", "Si", "Si", "Si", "Si", "Si", "Si", "Si", "C", "C", "C", "C", "C", "C", "C", "C", "Si", "Si", "Si", "Si", "Si", "Si", "Si", "Si", "C", "C", "C", "C", "C", "C", "C", "C", "Si", "Si", "Si", "Si", "Si", "Si", "Si", "Si", "C", "C", "C", "C", "C", "C", "C", "C", "Si", "Si", "Si", "Si", "Si", "Si", "Si", "Si", "Ni", "Ni", "Ni", "Ni", "Ni", "Ga", "Ga", "Ga", "Ga", "Ga", "Ga", "Ga", "Ga", "Ni", "Ni", "Ni", "Ga", "Ni", "Ga", "Ga", "Ga", "Ni", "Ni", "Ni", "Ni", "Ga", "Ga", "Ga", "Ga", "Ga", "Ga", "Ga", "Ga", "Ga", "Ga", "Ga", "Ga", "Ni", "Ni", "Ni", "Ni", "Ni", "Ni", "Ni", "Ni", "Ga", "Ga", "Ga", "Ga", "Ga", "Ga", "Ga", "Ga", "Ga", "Ga", "Ga", "Ga", "Ni", "Ni", "Ni", "Ni", "Ni", "Ni", "Ni", "Ni", "Ga", "Ga", "Ga", "Ga"], "cartesian_positions_angstrom": [[-6.295, -11.694, -14.387], [-2.706, -8.732, -14.363], [-0.629, -2.287, -14.377], [-4.98, -5.796, -14.006], [-1.655, -6.157, -13.267], [-4.478, -3.109, -13.173], [-4.213, -12.255, -13.138], [-4.892, -9.092, -13.008], [-4.907, -0.049, -12.591], [-2.025, -3.48, -12.554], [-7.27, -9.05, -12.551], [-3.561, -5.194, -12.121], [-5.941, -7.115, -12.036], [-6.304, -1.915, -12.073], [-6.047, -11.033, -12.071], [-3.006, -1.351, -12.14], [-6.12, -4.604, -12.064], [-3.078, -7.729, -12.082], [-3.101, -10.381, -12.09], [-4.652, -1.579, -10.414], [-7.673, -7.633, -10.387], [-1.527, -4.651, -10.366], [-4.593, -10.756, -10.371], [-7.663, -10.759, -10.389], [-1.558, -1.552, -10.362], [-4.553, -7.639, -10.351], [-4.712, -4.658, -10.314], [-4.629, -0.014, -9.302], [-4.622, -3.095, -9.277], [-7.658, -9.204, -9.293], [-4.608, -9.21, -9.284], [-4.598, -12.31, -9.287], [-1.575, -3.095, -9.263], [-1.548, -6.15, -9.235], [-4.616, -6.154, -9.191], [-3.08, 0.0, -8.21], [-3.058, -9.223, -8.201], [-6.148, -0.002, -8.191], [-6.176, -3.08, -8.183], [-6.141, -9.223, -8.184], [-3.092, -3.087, -8.169], [-3.079, -6.148, -8.135], [-6.162, -6.16, -8.14], [-6.152, -10.775, -7.104], [-3.068, -10.769, -7.104], [-3.084, -1.534, -7.097], [-6.16, -1.539, -7.092], [-3.07, -7.702, -7.076], [-6.163, -4.61, -7.073], [-6.157, -7.702, -7.067], [-3.082, -4.61, -7.059], [-4.613, -10.774, -6.008], [-4.62, -1.536, -5.998], [-7.691, -10.774, -6.004], [-1.543, -1.535, -6.0], [-4.614, -7.7, -5.987], [-4.622, -4.614, -5.982], [-7.694, -7.701, -5.983], [-1.542, -4.61, -5.98], [-7.695, -9.24, -4.899], [-1.539, -6.156, -4.897], [-1.54, -3.071, -4.898], [-4.617, -9.24, -4.903], [-4.618, -6.158, -4.898], [-4.618, -3.074, -4.899], [-4.618, 0.002, -4.906], [-1.538, 0.003, -4.907], [-6.157, -12.314, -3.81], [-6.157, -9.236, -3.81], [-6.157, -6.157, -3.81], [-3.079, -12.314, -3.81], [-3.079, -9.236, -3.81], [-3.079, -6.157, -3.81], [-3.079, -3.079, -3.81], [-6.157, -3.079, -3.81], [-6.157, -10.775, -2.721], [-6.157, -7.696, -2.721], [-6.157, -4.618, -2.721], [-3.079, -10.775, -2.721], [-3.079, -7.696, -2.721], [-3.079, -4.618, -2.721], [-3.079, -1.539, -2.721], [-6.157, -1.539, -2.721], [-1.539, -1.539, -1.633], [-4.618, -10.775, -1.633], [-4.618, -7.696, -1.633], [-4.618, -1.539, -1.633], [-7.696, -10.775, -1.633], [-7.696, -7.696, -1.633], [-1.539, -4.618, -1.633], [-4.618, -4.618, -1.633], [-1.539, 0.0, -0.544], [-4.618, -9.236, -0.544], [-4.618, -6.157, -0.544], [-4.618, 0.0, -0.544], [-7.696, -9.236, -0.544], [-1.539, -6.157, -0.544], [-1.539, -3.079, -0.544], [-4.618, -3.079, -0.544], [-6.157, -3.079, 0.544], [-3.079, -12.314, 0.544], [-3.079, -9.236, 0.544], [-3.079, -3.079, 0.544], [-6.157, -12.314, 0.544], [-6.157, -9.236, 0.544], [-6.157, -6.157, 0.544], [-3.079, -6.157, 0.544], [-6.157, -1.539, 1.633], [-3.079, -10.775, 1.633], [-3.079, -7.696, 1.633], [-3.079, -1.539, 1.633], [-6.157, -10.775, 1.633], [-6.157, -7.696, 1.633], [-6.157, -4.618, 1.633], [-3.079, -4.618, 1.633], [-4.618, -4.618, 2.721], [-4.618, -1.539, 2.721], [-7.696, -10.775, 2.721], [-1.539, -4.618, 2.721], [-1.539, -1.539, 2.721], [-4.618, -10.775, 2.721], [-4.618, -7.696, 2.721], [-7.696, -7.696, 2.721], [-4.618, -3.079, 3.81], [-7.696, -12.314, 3.81], [-7.696, -9.236, 3.81], [-1.539, -3.079, 3.81], [-4.618, -12.314, 3.81], [-4.618, -9.236, 3.81], [-4.618, -6.157, 3.81], [-1.539, -6.157, 3.81], [-3.075, -6.164, 4.901], [-3.076, -3.079, 4.899], [-6.158, -12.32, 4.902], [-6.156, -6.164, 4.902], [-6.16, -3.076, 4.891], [-3.078, -12.317, 4.898], [-3.076, -9.229, 4.907], [-6.156, -9.224, 4.909], [-6.161, -4.616, 5.965], [-6.153, -10.772, 5.989], [-3.068, -4.623, 5.981], [-3.071, -10.776, 5.991], [-6.163, -1.542, 5.984], [-3.085, -1.544, 5.997], [-3.068, -7.694, 6.011], [-6.145, -7.692, 6.024], [-4.624, -4.623, 7.038], [-4.613, -10.784, 7.07], [-7.686, -10.782, 7.08], [-1.524, -4.625, 7.072], [-1.538, -1.538, 7.082], [-4.634, -1.559, 7.084], [-7.693, -7.684, 7.12], [-4.592, -7.678, 7.127], [-4.638, -3.106, 8.139], [-4.628, -12.319, 8.159], [-1.556, -3.068, 8.166], [-4.623, -0.026, 8.172], [-7.662, -9.234, 8.184], [-4.604, -6.111, 8.172], [-4.579, -9.247, 8.195], [-7.667, -6.144, 8.21], [-6.179, -3.309, 9.181], [-3.082, -12.171, 9.247], [-3.034, -9.511, 9.241], [-3.068, -5.74, 9.216], [-6.116, -9.322, 9.301], [-3.086, -0.024, 9.27], [-3.104, -3.187, 9.286], [-6.111, -6.132, 9.347], [-5.504, -7.793, 10.929], [-6.356, -10.904, 10.946], [-3.235, -1.53, 11.019], [-2.824, -10.741, 11.053], [-6.583, -4.551, 11.028], [-5.461, -2.456, 11.297], [-3.175, -6.751, 11.328], [-1.316, -0.221, 11.403], [-7.615, -8.801, 11.442], [-2.514, -3.454, 12.098], [-4.52, -9.655, 12.259], [-4.756, -0.133, 12.31], [-6.781, -6.515, 12.343], [-2.337, -5.401, 13.444], [-4.423, -2.362, 13.417], [-3.69, -11.614, 13.516], [-6.371, -3.932, 13.459], [-6.154, -8.557, 13.553], [-7.992, -10.11, 13.635], [-2.503, -0.878, 13.599], [-4.235, -7.03, 13.547], [-3.827, -9.199, 14.716], [-6.166, -6.115, 14.696], [-2.211, -3.069, 14.667], [-7.6, -12.301, 14.759], [-8.113, -7.633, 14.796], [-4.218, -4.559, 14.745], [-6.427, -1.534, 14.724], [-5.709, -10.754, 14.756], [-5.567, -8.124, 15.888], [-1.701, -5.024, 15.882], [-3.95, -1.986, 15.867], [-3.212, -11.199, 15.89], [-3.0, -8.559, 17.056], [-5.316, -5.455, 17.031], [-1.422, -2.412, 17.025], [-6.816, -11.647, 17.056], [-7.261, -6.995, 17.088], [-3.407, -3.934, 17.095], [-5.683, -0.878, 17.071], [-4.936, -10.104, 17.089], [-8.804, -10.78, 18.242], [-4.983, -7.675, 18.22], [-7.29, -4.584, 18.261], [-3.405, -1.539, 18.237], [-6.922, -9.211, 18.262], [-3.088, -6.12, 18.279], [-5.375, -3.05, 18.337], [-4.586, -12.308, 18.292], [-4.41, -9.676, 19.39], [-6.708, -6.58, 19.414], [-2.847, -3.483, 19.475], [-5.143, -0.456, 19.426], [-7.977, -10.132, 20.511], [-4.205, -7.001, 20.528], [-6.518, -3.901, 20.61], [-2.595, -0.868, 20.557], [-6.139, -8.568, 20.646], [-2.278, -5.487, 20.612], [-4.539, -2.397, 20.754], [-3.77, -11.616, 20.681], [-7.593, -12.347, 21.754], [-3.834, -9.184, 21.65], [-6.191, -6.098, 21.748], [-2.298, -2.952, 21.903], [-5.74, -10.779, 21.835], [-8.125, -7.697, 21.773], [-4.29, -4.604, 21.718], [-6.528, -1.464, 21.73]]}}, {"contact_face": "(01-11)", "contact_strains_percent": [3.1, 2.1], "area_angstrom2": 75.8, "formula": "C72Ga38Ni29Si81", "electron_barrier_eV": 0.61, "hole_barrier_eV": 1.61, "interface_energy_J_per_m2": 2.15, "k_mesh": [4, 4, 1], "largest_force_eV_per_angstrom": 0.066, "relaxation_settled": true, "thickest_mixed_layer_angstrom": 0.6, "contact_atoms": 67, "contact_atoms_over_3.6_angstrom_from_the_semiconductors": 39, "structure_from_the_learned_potential": {"lattice_angstrom": [[6.157, 6.157, 0.0], [-6.157, 6.157, 0.0], [-1.394, -0.704, 34.254]], "species": ["Ni", "Ni", "Ni", "Ga", "Ga", "Ga", "Ga", "Ga", "Ga", "Ni", "Ga", "Ga", "Ga", "Ni", "Si", "Ni", "Ga", "Ga", "Ni", "Ni", "Ni", "Ni", "Si", "Si", "Si", "Si", "Si", "Si", "Si", "Si", "C", "C", "C", "C", "C", "C", "C", "C", "Si", "Si", "Si", "Si", "Si", "Si", "Si", "Si", "C", "C", "C", "C", "C", "C", "C", "C", "Si", "Si", "Si", "Si", "Si", "Si", "Si", "Si", "C", "C", "C", "C", "C", "C", "C", "C", "Si", "Si", "Si", "Si", "Si", "Si", "Si", "Si", "C", "C", "C", "C", "C", "C", "C", "C", "Si", "Si", "Si", "Si", "Si", "Si", "Si", "Si", "C", "C", "C", "C", "C", "C", "C", "C", "Si", "Si", "Si", "Si", "Si", "Si", "Si", "Si", "C", "C", "C", "C", "C", "C", "C", "C", "Si", "Si", "Si", "Si", "Si", "Si", "Si", "Si", "C", "C", "C", "C", "C", "C", "C", "C", "Si", "Si", "Si", "Si", "Si", "Si", "Si", "Si", "C", "C", "C", "C", "C", "C", "C", "C", "Si", "Si", "Si", "Si", "Si", "Si", "Si", "Si", "C", "C", "C", "C", "C", "C", "C", "C", "Si", "Si", "Si", "Si", "Si", "Si", "Si", "Si", "Ni", "Ni", "Ni", "Ga", "Ga", "Ga", "Ni", "Ni", "Ga", "Ga", "Ga", "Ni", "Ni", "Ga", "Ga", "Ga", "Ni", "Ni", "Ni", "Ga", "Ga", "Ga", "Ga", "Ga", "Ga", "Ni", "Ni", "Ni", "Ga", "Ga", "Ga", "Ni", "Ni", "Ni", "Ga", "Ga", "Ga", "Ga", "Ga", "Ga", "Ni", "Ni", "Ni", "Ga", "Ga", "Ga"], "cartesian_positions_angstrom": [[3.502, 8.249, -15.195], [1.444, 2.086, -15.182], [-0.638, 8.251, -15.164], [1.43, 9.806, -14.96], [-0.591, 3.572, -14.799], [3.506, 3.535, -14.809], [3.62, 6.123, -13.969], [-0.711, 6.247, -13.822], [-4.744, 6.296, -13.757], [1.378, 7.883, -13.518], [1.498, 3.054, -12.998], [-2.482, 3.034, -12.933], [-0.702, 8.976, -12.783], [1.444, 10.307, -12.591], [1.425, 5.814, -12.568], [-0.344, 4.43, -12.211], [-2.742, 5.53, -12.196], [-0.512, 11.637, -12.217], [3.284, 4.471, -12.157], [-0.267, 1.694, -12.092], [-2.84, 7.896, -12.05], [3.113, 7.21, -11.884], [1.501, 1.564, -10.517], [-4.553, 4.604, -10.389], [1.386, 7.661, -10.396], [-1.3, 7.725, -10.369], [4.584, 7.694, -10.308], [-1.47, 4.627, -10.273], [1.545, 4.616, -10.387], [4.453, 4.636, -10.248], [-4.626, 6.177, -9.342], [1.525, 3.053, -9.315], [1.54, 9.235, -9.288], [-1.498, 6.184, -9.238], [-1.555, 3.077, -9.23], [-1.518, 9.241, -9.24], [1.521, 6.138, -9.245], [4.598, 6.172, -9.192], [-3.08, 6.178, -8.213], [0.009, 3.074, -8.174], [-3.09, 9.225, -8.192], [-6.143, 6.162, -8.182], [0.016, 9.25, -8.165], [3.061, 9.236, -8.169], [0.013, 6.155, -8.137], [3.049, 6.165, -8.144], [-3.089, 4.635, -7.105], [0.009, 1.538, -7.087], [-3.088, 7.697, -7.096], [0.014, 10.787, -7.084], [3.069, 4.607, -7.086], [0.009, 7.708, -7.072], [0.002, 4.606, -7.072], [3.064, 7.707, -7.069], [-1.547, 4.618, -5.997], [-1.542, 7.7, -5.996], [-1.539, 10.775, -5.998], [-4.613, 4.627, -5.989], [-4.616, 7.697, -5.989], [-1.539, 1.541, -5.992], [1.539, 4.611, -5.983], [1.536, 7.703, -5.974], [-1.541, 3.08, -4.904], [-1.541, 6.158, -4.906], [-4.616, 6.161, -4.899], [1.54, 3.075, -4.896], [1.539, 6.156, -4.898], [1.54, 9.245, -4.896], [-1.54, 9.237, -4.905], [4.618, 6.157, -4.906], [0.0, 0.0, -3.81], [0.0, 3.079, -3.81], [-3.079, 3.079, -3.81], [-3.079, 6.157, -3.81], [3.079, 3.079, -3.81], [3.079, 6.157, -3.81], [0.0, 6.157, -3.81], [0.0, 9.236, -3.81], [0.0, 1.539, -2.721], [0.0, 4.618, -2.721], [-3.079, 4.618, -2.721], [-3.079, 7.696, -2.721], [3.079, 4.618, -2.721], [3.079, 7.696, -2.721], [0.0, 7.696, -2.721], [0.0, 10.775, -2.721], [1.539, 10.775, -1.633], [1.539, 1.539, -1.633], [4.618, 7.696, -1.633], [-1.539, 4.618, -1.633], [-1.539, 7.696, -1.633], [4.618, 4.618, -1.633], [1.539, 4.618, -1.633], [1.539, 7.696, -1.633], [-4.618, 6.157, -0.544], [1.539, 3.079, -0.544], [-1.539, 3.079, -0.544], [-1.539, 6.157, -0.544], [-1.539, 9.236, -0.544], [4.618, 6.157, -0.544], [1.539, 6.157, -0.544], [1.539, 9.236, -0.544], [-3.079, 3.079, 0.544], [-3.079, 6.157, 0.544], [0.0, 0.0, 0.544], [0.0, 3.079, 0.544], [0.0, 6.157, 0.544], [0.0, 9.236, 0.544], [3.079, 3.079, 0.544], [3.079, 6.157, 0.544], [-3.079, 4.618, 1.633], [-3.079, 7.696, 1.633], [0.0, 1.539, 1.633], [0.0, 4.618, 1.633], [0.0, 7.696, 1.633], [0.0, 10.775, 1.633], [3.079, 4.618, 1.633], [3.079, 7.696, 1.633], [4.618, 7.696, 2.721], [-1.539, 4.618, 2.721], [-4.618, 4.618, 2.721], [1.539, 1.539, 2.721], [1.539, 4.618, 2.721], [1.539, 7.696, 2.721], [-1.539, 7.696, 2.721], [4.618, 4.618, 2.721], [-1.539, 3.079, 3.81], [-1.539, 6.157, 3.81], [-4.618, 6.157, 3.81], [1.539, 3.079, 3.81], [1.539, 6.157, 3.81], [1.539, 9.236, 3.81], [-1.539, 9.236, 3.81], [4.618, 6.157, 3.81], [0.001, 0.009, 4.887], [0.0, 3.074, 4.901], [-3.078, 3.07, 4.906], [-3.068, 6.161, 4.898], [3.079, 3.07, 4.905], [3.069, 6.162, 4.897], [-0.001, 6.159, 4.9], [0.0, 9.22, 4.901], [0.0, 10.779, 5.952], [-3.051, 4.624, 5.98], [3.052, 4.624, 5.977], [-0.003, 4.624, 5.982], [0.002, 1.534, 5.998], [-3.049, 7.685, 6.015], [3.051, 7.686, 6.014], [-0.002, 7.68, 6.02], [-4.609, 4.633, 7.016], [4.611, 4.636, 7.015], [-4.595, 7.685, 7.085], [4.601, 7.687, 7.082], [-1.515, 4.616, 7.09], [1.513, 4.619, 7.082], [-1.516, 7.676, 7.15], [1.514, 7.675, 7.144], [1.515, 9.274, 8.126], [-1.519, 9.278, 8.131], [-4.594, 6.14, 8.143], [4.6, 6.145, 8.138], [-1.539, 3.068, 8.146], [1.54, 3.073, 8.139], [-1.495, 6.132, 8.288], [1.49, 6.13, 8.271], [0.0, 9.707, 9.153], [-3.115, 3.322, 9.194], [3.108, 3.366, 9.182], [0.002, 12.168, 9.206], [-3.108, 5.805, 9.256], [3.105, 5.841, 9.245], [0.005, 2.963, 9.248], [0.008, 5.884, 9.526], [2.242, 7.34, 10.716], [-2.144, 7.273, 10.69], [0.026, 1.352, 10.885], [-2.038, 2.578, 11.227], [2.12, 2.545, 11.197], [0.051, 8.711, 11.241], [0.034, 4.031, 11.205], [0.044, 6.447, 11.796], [-2.119, 5.3, 12.043], [2.208, 5.312, 12.012], [0.035, 11.588, 12.145], [4.137, 6.783, 12.552], [-4.052, 6.774, 12.536], [2.041, 8.095, 12.994], [-1.957, 8.098, 12.962], [0.043, 1.918, 13.17], [-1.998, 3.292, 13.508], [2.079, 3.289, 13.473], [0.039, 9.497, 13.501], [-4.054, 4.794, 13.824], [4.131, 4.79, 13.815], [0.044, 4.877, 13.798], [0.032, 7.431, 14.891], [4.115, 7.425, 14.939], [-4.023, 7.423, 14.925], [-1.973, 8.968, 15.209], [2.055, 8.979, 15.224], [0.04, 2.892, 15.302], [2.113, 4.109, 15.745], [0.041, 10.299, 15.806], [-2.028, 4.12, 15.778], [0.041, 5.403, 16.249], [4.146, 5.376, 16.271], [-4.064, 5.383, 16.278], [-2.007, 6.974, 16.614], [2.078, 6.979, 16.595], [0.05, 0.825, 16.574], [-2.017, 9.564, 17.697], [2.108, 9.572, 17.709], [0.043, 3.429, 17.741], [2.12, 4.989, 17.984], [0.044, 11.216, 18.065], [-2.043, 4.994, 18.04], [0.042, 6.247, 18.525], [4.153, 6.361, 18.499], [-4.061, 6.328, 18.529]]}, "structure_relaxed_in_r2scan": {"lattice_angstrom": [[6.157, 6.157, 0.0], [-6.157, 6.157, 0.0], [-1.401, -0.733, 34.248]], "species": ["Ni", "Ni", "Ni", "Ga", "Ga", "Ga", "Ga", "Ga", "Ga", "Ni", "Ga", "Ga", "Ga", "Ni", "Si", "Ni", "Ga", "Ga", "Ni", "Ni", "Ni", "Ni", "Si", "Si", "Si", "Si", "Si", "Si", "Si", "Si", "C", "C", "C", "C", "C", "C", "C", "C", "Si", "Si", "Si", "Si", "Si", "Si", "Si", "Si", "C", "C", "C", "C", "C", "C", "C", "C", "Si", "Si", "Si", "Si", "Si", "Si", "Si", "Si", "C", "C", "C", "C", "C", "C", "C", "C", "Si", "Si", "Si", "Si", "Si", "Si", "Si", "Si", "C", "C", "C", "C", "C", "C", "C", "C", "Si", "Si", "Si", "Si", "Si", "Si", "Si", "Si", "C", "C", "C", "C", "C", "C", "C", "C", "Si", "Si", "Si", "Si", "Si", "Si", "Si", "Si", "C", "C", "C", "C", "C", "C", "C", "C", "Si", "Si", "Si", "Si", "Si", "Si", "Si", "Si", "C", "C", "C", "C", "C", "C", "C", "C", "Si", "Si", "Si", "Si", "Si", "Si", "Si", "Si", "C", "C", "C", "C", "C", "C", "C", "C", "Si", "Si", "Si", "Si", "Si", "Si", "Si", "Si", "C", "C", "C", "C", "C", "C", "C", "C", "Si", "Si", "Si", "Si", "Si", "Si", "Si", "Si", "Ni", "Ni", "Ni", "Ga", "Ga", "Ga", "Ni", "Ni", "Ga", "Ga", "Ga", "Ni", "Ni", "Ga", "Ga", "Ga", "Ni", "Ni", "Ni", "Ga", "Ga", "Ga", "Ga", "Ga", "Ga", "Ni", "Ni", "Ni", "Ga", "Ga", "Ga", "Ni", "Ni", "Ni", "Ga", "Ga", "Ga", "Ga", "Ga", "Ga", "Ni", "Ni", "Ni", "Ga", "Ga", "Ga"], "cartesian_positions_angstrom": [[3.492, 8.269, -15.211], [1.444, 2.104, -15.149], [-0.629, 8.266, -15.195], [1.437, 9.841, -15.0], [-0.568, 3.616, -14.801], [3.499, 3.582, -14.776], [3.653, 6.17, -13.934], [-0.727, 6.273, -13.828], [-4.743, 6.281, -13.774], [1.392, 7.89, -13.607], [1.499, 3.03, -12.932], [-2.443, 3.042, -12.968], [-0.694, 8.974, -12.82], [1.452, 10.289, -12.623], [1.395, 5.874, -12.53], [-0.348, 4.475, -12.228], [-2.755, 5.521, -12.182], [-0.487, 11.612, -12.193], [3.248, 4.533, -12.161], [-0.303, 1.684, -12.109], [-2.78, 7.895, -12.06], [3.03, 7.287, -11.884], [1.505, 1.555, -10.525], [-4.562, 4.597, -10.386], [1.373, 7.652, -10.341], [-1.282, 7.708, -10.369], [4.566, 7.679, -10.319], [-1.453, 4.612, -10.276], [1.58, 4.614, -10.372], [4.421, 4.623, -10.25], [-4.625, 6.171, -9.338], [1.526, 3.048, -9.311], [1.536, 9.237, -9.27], [-1.492, 6.168, -9.238], [-1.555, 3.064, -9.234], [-1.517, 9.23, -9.242], [1.528, 6.126, -9.211], [4.594, 6.161, -9.194], [-3.079, 6.169, -8.214], [0.009, 3.063, -8.176], [-3.09, 9.214, -8.191], [-6.145, 6.156, -8.182], [0.01, 9.252, -8.154], [3.063, 9.233, -8.162], [0.013, 6.144, -8.126], [3.055, 6.16, -8.129], [-3.085, 4.629, -7.098], [0.008, 1.532, -7.084], [-3.084, 7.689, -7.093], [0.013, 10.785, -7.074], [3.072, 4.598, -7.078], [0.007, 7.704, -7.068], [0.0, 4.595, -7.066], [3.067, 7.704, -7.059], [-1.546, 4.614, -5.994], [-1.542, 7.696, -5.994], [-1.539, 10.772, -5.993], [-4.612, 4.624, -5.988], [-4.616, 7.693, -5.991], [-1.538, 1.538, -5.99], [1.54, 4.606, -5.982], [1.536, 7.702, -5.974], [-1.541, 3.077, -4.9], [-1.541, 6.156, -4.904], [-4.616, 6.158, -4.898], [1.54, 3.071, -4.896], [1.539, 6.153, -4.897], [1.541, 9.242, -4.894], [-1.54, 9.234, -4.902], [4.618, 6.155, -4.903], [0.0, 0.0, -3.81], [0.0, 3.079, -3.81], [-3.079, 3.079, -3.81], [-3.079, 6.157, -3.81], [3.079, 3.079, -3.81], [3.079, 6.157, -3.81], [0.0, 6.157, -3.81], [0.0, 9.236, -3.81], [0.0, 1.539, -2.721], [0.0, 4.618, -2.721], [-3.079, 4.618, -2.721], [-3.079, 7.696, -2.721], [3.079, 4.618, -2.721], [3.079, 7.696, -2.721], [0.0, 7.696, -2.721], [0.0, 10.775, -2.721], [1.539, 10.775, -1.633], [1.539, 1.539, -1.633], [4.618, 7.696, -1.633], [-1.539, 4.618, -1.633], [-1.539, 7.696, -1.633], [4.618, 4.618, -1.633], [1.539, 4.618, -1.633], [1.539, 7.696, -1.633], [-4.618, 6.157, -0.544], [1.539, 3.079, -0.544], [-1.539, 3.079, -0.544], [-1.539, 6.157, -0.544], [-1.539, 9.236, -0.544], [4.618, 6.157, -0.544], [1.539, 6.157, -0.544], [1.539, 9.236, -0.544], [-3.079, 3.079, 0.544], [-3.079, 6.157, 0.544], [0.0, 0.0, 0.544], [0.0, 3.079, 0.544], [0.0, 6.157, 0.544], [0.0, 9.236, 0.544], [3.079, 3.079, 0.544], [3.079, 6.157, 0.544], [-3.079, 4.618, 1.633], [-3.079, 7.696, 1.633], [0.0, 1.539, 1.633], [0.0, 4.618, 1.633], [0.0, 7.696, 1.633], [0.0, 10.775, 1.633], [3.079, 4.618, 1.633], [3.079, 7.696, 1.633], [4.618, 7.696, 2.721], [-1.539, 4.618, 2.721], [-4.618, 4.618, 2.721], [1.539, 1.539, 2.721], [1.539, 4.618, 2.721], [1.539, 7.696, 2.721], [-1.539, 7.696, 2.721], [4.618, 4.618, 2.721], [-1.539, 3.079, 3.81], [-1.539, 6.157, 3.81], [-4.618, 6.157, 3.81], [1.539, 3.079, 3.81], [1.539, 6.157, 3.81], [1.539, 9.236, 3.81], [-1.539, 9.236, 3.81], [4.618, 6.157, 3.81], [0.0, 0.009, 4.891], [-0.0, 3.068, 4.9], [-3.08, 3.071, 4.906], [-3.069, 6.164, 4.9], [3.08, 3.071, 4.906], [3.07, 6.164, 4.9], [-0.001, 6.164, 4.899], [-0.0, 9.224, 4.904], [0.001, 10.78, 5.956], [-3.055, 4.625, 5.977], [3.058, 4.624, 5.975], [-0.002, 4.622, 5.967], [0.001, 1.532, 6.0], [-3.051, 7.688, 6.014], [3.054, 7.689, 6.012], [-0.001, 7.684, 6.016], [-4.607, 4.634, 7.021], [4.611, 4.635, 7.022], [-4.595, 7.686, 7.089], [4.599, 7.687, 7.088], [-1.511, 4.615, 7.074], [1.511, 4.618, 7.067], [-1.514, 7.678, 7.146], [1.514, 7.678, 7.143], [1.521, 9.272, 8.13], [-1.522, 9.273, 8.135], [-4.593, 6.143, 8.142], [4.601, 6.145, 8.139], [-1.531, 3.074, 8.14], [1.533, 3.079, 8.132], [-1.485, 6.12, 8.259], [1.483, 6.122, 8.249], [0.001, 9.693, 9.169], [-3.105, 3.357, 9.179], [3.1, 3.392, 9.166], [0.003, 12.155, 9.209], [-3.094, 5.818, 9.251], [3.094, 5.844, 9.24], [0.006, 2.987, 9.238], [0.005, 5.89, 9.495], [2.282, 7.343, 10.734], [-2.196, 7.278, 10.734], [0.026, 1.368, 10.895], [-2.04, 2.578, 11.202], [2.12, 2.558, 11.182], [0.043, 8.667, 11.229], [0.029, 4.004, 11.238], [0.045, 6.412, 11.781], [-2.121, 5.31, 12.03], [2.21, 5.323, 12.0], [0.034, 11.62, 12.181], [4.109, 6.81, 12.565], [-4.031, 6.8, 12.545], [2.006, 8.122, 12.978], [-1.936, 8.121, 12.965], [0.044, 1.943, 13.142], [-1.987, 3.288, 13.486], [2.065, 3.293, 13.469], [0.035, 9.528, 13.517], [-4.056, 4.801, 13.81], [4.128, 4.797, 13.804], [0.044, 4.897, 13.776], [0.037, 7.428, 14.87], [4.12, 7.418, 14.93], [-4.034, 7.415, 14.917], [-1.979, 8.974, 15.209], [2.059, 8.984, 15.214], [0.035, 2.896, 15.283], [2.115, 4.112, 15.75], [0.037, 10.326, 15.79], [-2.036, 4.12, 15.766], [0.039, 5.386, 16.211], [4.144, 5.377, 16.275], [-4.069, 5.384, 16.276], [-2.003, 6.978, 16.592], [2.076, 6.985, 16.586], [0.044, 0.847, 16.594], [-2.038, 9.558, 17.695], [2.121, 9.568, 17.698], [0.053, 3.426, 17.748], [2.126, 4.991, 17.988], [0.042, 11.21, 18.035], [-2.043, 4.993, 18.022], [0.038, 6.246, 18.46], [4.154, 6.373, 18.502], [-4.07, 6.344, 18.525]]}}, {"contact_face": "(10-11)", "contact_strains_percent": [3.1, 2.1], "area_angstrom2": 75.8, "formula": "C72Ga36Ni32Si80", "electron_barrier_eV": 0.6, "hole_barrier_eV": 1.62, "interface_energy_J_per_m2": 2.19, "rough_electron_barriers_at_the_semiconductors_upper_and_lower_faces_from_the_field_in_its_middle_eV": [0.42, 0.79], "k_mesh": [4, 4, 1], "largest_force_eV_per_angstrom": 0.054, "relaxation_settled": true, "thickest_mixed_layer_angstrom": 0.0, "contact_atoms": 68, "contact_atoms_over_3.6_angstrom_from_the_semiconductors": 36, "structure_from_the_learned_potential": {"lattice_angstrom": [[6.157, 6.157, 0.0], [-6.157, 6.157, 0.0], [-0.975, 2.533, 33.848]], "species": ["Ni", "Ni", "Ni", "Ni", "Ni", "Ni", "Ga", "Ga", "Ga", "Ga", "Ga", "Ga", "Ga", "Ga", "Ga", "Ni", "Ni", "Ni", "Ni", "Ni", "Ni", "Ni", "Si", "Si", "Si", "Si", "Si", "Si", "Si", "Si", "C", "C", "C", "C", "C", "C", "C", "C", "Si", "Si", "Si", "Si", "Si", "Si", "Si", "Si", "C", "C", "C", "C", "C", "C", "C", "C", "Si", "Si", "Si", "Si", "Si", "Si", "Si", "Si", "C", "C", "C", "C", "C", "C", "C", "C", "Si", "Si", "Si", "Si", "Si", "Si", "Si", "Si", "C", "C", "C", "C", "C", "C", "C", "C", "Si", "Si", "Si", "Si", "Si", "Si", "Si", "Si", "C", "C", "C", "C", "C", "C", "C", "C", "Si", "Si", "Si", "Si", "Si", "Si", "Si", "Si", "C", "C", "C", "C", "C", "C", "C", "C", "Si", "Si", "Si", "Si", "Si", "Si", "Si", "Si", "C", "C", "C", "C", "C", "C", "C", "C", "Si", "Si", "Si", "Si", "Si", "Si", "Si", "Si", "C", "C", "C", "C", "C", "C", "C", "C", "Si", "Si", "Si", "Si", "Si", "Si", "Si", "Si", "C", "C", "C", "C", "C", "C", "C", "C", "Si", "Si", "Si", "Si", "Si", "Si", "Si", "Si", "Ni", "Ni", "Ni", "Ni", "Ni", "Ni", "Ga", "Ni", "Ga", "Ga", "Ga", "Ga", "Ga", "Ga", "Ga", "Ga", "Ni", "Ni", "Ni", "Ni", "Ni", "Ni", "Ga", "Ga", "Ga", "Ga", "Ga", "Ga", "Ga", "Ga", "Ga", "Ni", "Ni", "Ni", "Ni", "Ni", "Ni", "Ga", "Ga", "Ga", "Ga", "Ga", "Ga", "Ga", "Ga", "Ga"], "cartesian_positions_angstrom": [[1.033, 9.165, -14.76], [-1.032, 3.005, -14.761], [-3.08, 4.799, -14.75], [-3.086, 9.151, -14.67], [1.015, 4.813, -14.669], [-1.02, 10.969, -14.667], [1.154, 7.115, -13.501], [5.004, 7.113, -13.507], [-5.058, 5.099, -13.465], [-1.104, 5.092, -13.447], [-3.078, 7.313, -13.1], [3.072, 9.066, -13.182], [3.08, 4.88, -13.136], [0.923, 2.921, -13.034], [-0.929, 9.082, -13.029], [0.833, 5.143, -12.087], [-0.83, 11.304, -12.084], [-3.084, 5.182, -12.083], [3.079, 6.959, -11.981], [0.737, 0.847, -11.938], [-0.729, 7.009, -11.935], [3.087, 9.17, -10.792], [1.366, 10.898, -10.53], [-1.365, 4.741, -10.531], [-1.319, 1.392, -10.515], [1.32, 7.553, -10.516], [1.856, 4.625, -10.228], [4.298, 4.622, -10.229], [-4.288, 7.726, -10.22], [-1.871, 7.726, -10.22], [1.448, 9.24, -9.431], [-1.45, 3.081, -9.428], [-4.62, 6.137, -9.229], [-1.536, 6.137, -9.229], [4.619, 6.185, -9.206], [1.539, 6.188, -9.205], [1.567, 3.091, -9.19], [-1.568, 9.248, -9.19], [3.078, 9.237, -8.276], [-0.001, 3.083, -8.208], [0.001, 9.24, -8.207], [-3.078, 6.118, -8.16], [-6.155, 6.16, -8.154], [-0.002, 6.159, -8.154], [3.079, 6.206, -8.146], [3.079, 3.088, -8.082], [-3.08, 4.576, -7.108], [3.078, 7.749, -7.102], [-0.008, 1.556, -7.087], [-0.013, 4.608, -7.085], [0.012, 10.765, -7.086], [0.007, 7.712, -7.088], [-3.079, 7.67, -7.057], [3.079, 4.651, -7.048], [-1.544, 4.603, -5.997], [-1.541, 1.559, -5.997], [1.543, 10.76, -5.997], [1.54, 7.716, -5.997], [-1.532, 7.694, -5.985], [1.532, 1.537, -5.986], [-1.53, 10.781, -5.983], [1.53, 4.624, -5.984], [-1.54, 3.08, -4.894], [-1.539, 6.149, -4.905], [-4.618, 6.149, -4.905], [1.538, 3.08, -4.898], [1.538, 6.169, -4.904], [1.54, 9.237, -4.894], [-1.538, 9.237, -4.897], [4.619, 6.17, -4.905], [0.0, 0.0, -3.81], [0.0, 3.079, -3.81], [-3.079, 3.079, -3.81], [-3.079, 6.157, -3.81], [3.079, 3.079, -3.81], [3.079, 6.157, -3.81], [0.0, 6.157, -3.81], [0.0, 9.236, -3.81], [0.0, 1.539, -2.721], [0.0, 4.618, -2.721], [-3.079, 4.618, -2.721], [-3.079, 7.696, -2.721], [3.079, 4.618, -2.721], [3.079, 7.696, -2.721], [0.0, 7.696, -2.721], [0.0, 10.775, -2.721], [1.539, 10.775, -1.633], [1.539, 1.539, -1.633], [4.618, 7.696, -1.633], [-1.539, 4.618, -1.633], [-1.539, 7.696, -1.633], [4.618, 4.618, -1.633], [1.539, 4.618, -1.633], [1.539, 7.696, -1.633], [-4.618, 6.157, -0.544], [1.539, 3.079, -0.544], [-1.539, 3.079, -0.544], [-1.539, 6.157, -0.544], [-1.539, 9.236, -0.544], [4.618, 6.157, -0.544], [1.539, 6.157, -0.544], [1.539, 9.236, -0.544], [-3.079, 3.079, 0.544], [-3.079, 6.157, 0.544], [0.0, 0.0, 0.544], [0.0, 3.079, 0.544], [0.0, 6.157, 0.544], [0.0, 9.236, 0.544], [3.079, 3.079, 0.544], [3.079, 6.157, 0.544], [-3.079, 4.618, 1.633], [-3.079, 7.696, 1.633], [0.0, 1.539, 1.633], [0.0, 4.618, 1.633], [0.0, 7.696, 1.633], [0.0, 10.775, 1.633], [3.079, 4.618, 1.633], [3.079, 7.696, 1.633], [4.618, 7.696, 2.721], [-1.539, 4.618, 2.721], [-4.618, 4.618, 2.721], [1.539, 1.539, 2.721], [1.539, 4.618, 2.721], [1.539, 7.696, 2.721], [-1.539, 7.696, 2.721], [4.618, 4.618, 2.721], [-1.539, 3.079, 3.81], [-1.539, 6.157, 3.81], [-4.618, 6.157, 3.81], [1.539, 3.079, 3.81], [1.539, 6.157, 3.81], [1.539, 9.236, 3.81], [-1.539, 9.236, 3.81], [4.618, 6.157, 3.81], [-0.001, -0.015, 4.905], [-0.002, 3.082, 4.885], [-3.08, 3.073, 4.894], [-3.082, 6.159, 4.902], [3.085, 3.077, 4.892], [3.086, 6.153, 4.906], [-0.002, 6.168, 4.905], [-0.001, 9.23, 4.895], [-0.003, 1.541, 5.97], [-0.005, 4.619, 5.974], [-3.102, 4.605, 5.983], [3.111, 4.602, 5.991], [-3.076, 7.708, 5.997], [3.086, 7.703, 6.004], [-0.004, 10.739, 6.011], [-0.003, 7.723, 6.016], [1.556, 4.616, 7.036], [-1.561, 4.606, 7.048], [1.521, 1.575, 7.055], [-1.512, 1.544, 7.078], [1.532, 10.742, 7.092], [1.548, 7.713, 7.098], [-1.55, 7.714, 7.112], [-1.527, 10.717, 7.125], [1.558, 6.156, 8.094], [-1.562, 6.142, 8.115], [-4.658, 6.171, 8.107], [1.531, 3.104, 8.136], [4.669, 6.123, 8.15], [-1.53, 3.091, 8.152], [1.56, 9.222, 8.307], [-1.57, 9.217, 8.335], [-3.115, 6.253, 9.147], [3.103, 6.218, 9.145], [0.007, 3.454, 9.203], [0.01, 5.916, 9.206], [0.021, 12.254, 9.286], [3.234, 9.032, 9.395], [-0.006, 8.915, 9.406], [2.919, 3.053, 9.416], [1.584, 10.569, 10.047], [3.849, 7.333, 10.892], [2.191, 5.228, 10.876], [-3.801, 7.397, 10.891], [-2.168, 5.318, 10.932], [0.025, 7.229, 10.974], [0.014, 2.087, 11.223], [0.065, 12.088, 11.45], [0.08, 9.567, 12.065], [-2.136, 3.319, 12.157], [2.185, 3.329, 12.203], [0.004, 5.152, 12.213], [4.138, 5.189, 12.256], [-1.952, 7.319, 12.266], [2.025, 7.23, 12.296], [-4.033, 5.202, 12.381], [4.245, 7.393, 13.431], [-4.144, 7.402, 13.453], [0.044, 7.513, 13.576], [0.054, 3.111, 13.572], [-1.987, 9.308, 13.659], [2.089, 9.254, 13.694], [4.132, 5.44, 14.93], [-4.057, 5.437, 14.958], [0.053, 5.421, 14.895], [2.088, 3.212, 14.997], [0.05, 9.458, 14.992], [-1.984, 3.22, 14.95], [0.038, 1.062, 14.923], [-2.021, 7.271, 15.041], [2.103, 7.262, 15.1], [0.045, 3.421, 16.273], [-2.013, 9.573, 16.294], [2.118, 9.545, 16.305], [0.04, 11.402, 16.433], [-1.999, 5.233, 16.407], [2.1, 5.226, 16.455], [0.061, 1.351, 17.583], [-2.015, 7.525, 17.635], [2.104, 7.522, 17.74], [4.14, 5.343, 17.812], [-4.051, 5.33, 17.766], [0.055, 5.351, 17.794], [2.086, 3.26, 17.897], [0.04, 9.353, 17.769], [-1.985, 3.188, 17.755]]}, "structure_relaxed_in_r2scan": {"lattice_angstrom": [[6.157, 6.157, 0.0], [-6.157, 6.157, 0.0], [-0.979, 2.469, 33.811]], "species": ["Ni", "Ni", "Ni", "Ni", "Ni", "Ni", "Ga", "Ga", "Ga", "Ga", "Ga", "Ga", "Ga", "Ga", "Ga", "Ni", "Ni", "Ni", "Ni", "Ni", "Ni", "Ni", "Si", "Si", "Si", "Si", "Si", "Si", "Si", "Si", "C", "C", "C", "C", "C", "C", "C", "C", "Si", "Si", "Si", "Si", "Si", "Si", "Si", "Si", "C", "C", "C", "C", "C", "C", "C", "C", "Si", "Si", "Si", "Si", "Si", "Si", "Si", "Si", "C", "C", "C", "C", "C", "C", "C", "C", "Si", "Si", "Si", "Si", "Si", "Si", "Si", "Si", "C", "C", "C", "C", "C", "C", "C", "C", "Si", "Si", "Si", "Si", "Si", "Si", "Si", "Si", "C", "C", "C", "C", "C", "C", "C", "C", "Si", "Si", "Si", "Si", "Si", "Si", "Si", "Si", "C", "C", "C", "C", "C", "C", "C", "C", "Si", "Si", "Si", "Si", "Si", "Si", "Si", "Si", "C", "C", "C", "C", "C", "C", "C", "C", "Si", "Si", "Si", "Si", "Si", "Si", "Si", "Si", "C", "C", "C", "C", "C", "C", "C", "C", "Si", "Si", "Si", "Si", "Si", "Si", "Si", "Si", "C", "C", "C", "C", "C", "C", "C", "C", "Si", "Si", "Si", "Si", "Si", "Si", "Si", "Si", "Ni", "Ni", "Ni", "Ni", "Ni", "Ni", "Ga", "Ni", "Ga", "Ga", "Ga", "Ga", "Ga", "Ga", "Ga", "Ga", "Ni", "Ni", "Ni", "Ni", "Ni", "Ni", "Ga", "Ga", "Ga", "Ga", "Ga", "Ga", "Ga", "Ga", "Ga", "Ni", "Ni", "Ni", "Ni", "Ni", "Ni", "Ga", "Ga", "Ga", "Ga", "Ga", "Ga", "Ga", "Ga", "Ga"], "cartesian_positions_angstrom": [[1.02, 9.206, -14.712], [-1.022, 3.043, -14.719], [-3.08, 4.83, -14.756], [-3.084, 9.187, -14.633], [1.026, 4.852, -14.668], [-1.032, 11.017, -14.667], [1.164, 7.115, -13.489], [4.996, 7.122, -13.485], [-5.046, 5.138, -13.452], [-1.115, 5.129, -13.43], [-3.077, 7.315, -13.09], [3.076, 9.1, -13.174], [3.078, 4.932, -13.11], [0.94, 2.971, -13.046], [-0.941, 9.13, -13.042], [0.77, 5.153, -12.032], [-0.763, 11.311, -12.028], [-3.084, 5.173, -12.061], [3.077, 7.011, -11.984], [0.724, 0.899, -11.961], [-0.715, 7.063, -11.956], [3.075, 9.214, -10.763], [1.326, 10.892, -10.514], [-1.33, 4.731, -10.514], [-1.318, 1.392, -10.502], [1.309, 7.553, -10.5], [1.852, 4.604, -10.215], [4.306, 4.603, -10.214], [-4.297, 7.704, -10.213], [-1.855, 7.706, -10.212], [1.442, 9.229, -9.427], [-1.442, 3.07, -9.427], [-4.622, 6.118, -9.216], [-1.536, 6.117, -9.217], [4.618, 6.177, -9.202], [1.54, 6.178, -9.203], [1.568, 3.073, -9.184], [-1.569, 9.23, -9.181], [3.078, 9.229, -8.265], [0.004, 3.073, -8.204], [-0.003, 9.23, -8.202], [-3.079, 6.099, -8.155], [-6.157, 6.152, -8.15], [-0.0, 6.152, -8.152], [3.078, 6.206, -8.145], [3.078, 3.076, -8.084], [-3.079, 4.568, -7.098], [3.078, 7.74, -7.093], [-0.007, 1.547, -7.082], [-0.009, 4.601, -7.083], [0.009, 10.758, -7.082], [0.006, 7.704, -7.082], [-3.079, 7.662, -7.057], [3.078, 4.643, -7.051], [-1.539, 4.599, -5.996], [-1.538, 1.555, -5.996], [1.539, 10.756, -5.996], [1.538, 7.711, -5.996], [-1.533, 7.689, -5.987], [1.533, 1.532, -5.987], [-1.533, 10.777, -5.985], [1.532, 4.62, -5.986], [-1.538, 3.077, -4.89], [-1.539, 6.146, -4.902], [-4.618, 6.146, -4.902], [1.539, 3.076, -4.897], [1.538, 6.165, -4.902], [1.538, 9.234, -4.89], [-1.539, 9.234, -4.897], [4.619, 6.165, -4.902], [0.0, 0.0, -3.81], [0.0, 3.079, -3.81], [-3.079, 3.079, -3.81], [-3.079, 6.157, -3.81], [3.079, 3.079, -3.81], [3.079, 6.157, -3.81], [0.0, 6.157, -3.81], [0.0, 9.236, -3.81], [0.0, 1.539, -2.721], [0.0, 4.618, -2.721], [-3.079, 4.618, -2.721], [-3.079, 7.696, -2.721], [3.079, 4.618, -2.721], [3.079, 7.696, -2.721], [0.0, 7.696, -2.721], [0.0, 10.775, -2.721], [1.539, 10.775, -1.633], [1.539, 1.539, -1.633], [4.618, 7.696, -1.633], [-1.539, 4.618, -1.633], [-1.539, 7.696, -1.633], [4.618, 4.618, -1.633], [1.539, 4.618, -1.633], [1.539, 7.696, -1.633], [-4.618, 6.157, -0.544], [1.539, 3.079, -0.544], [-1.539, 3.079, -0.544], [-1.539, 6.157, -0.544], [-1.539, 9.236, -0.544], [4.618, 6.157, -0.544], [1.539, 6.157, -0.544], [1.539, 9.236, -0.544], [-3.079, 3.079, 0.544], [-3.079, 6.157, 0.544], [0.0, 0.0, 0.544], [0.0, 3.079, 0.544], [0.0, 6.157, 0.544], [0.0, 9.236, 0.544], [3.079, 3.079, 0.544], [3.079, 6.157, 0.544], [-3.079, 4.618, 1.633], [-3.079, 7.696, 1.633], [0.0, 1.539, 1.633], [0.0, 4.618, 1.633], [0.0, 7.696, 1.633], [0.0, 10.775, 1.633], [3.079, 4.618, 1.633], [3.079, 7.696, 1.633], [4.618, 7.696, 2.721], [-1.539, 4.618, 2.721], [-4.618, 4.618, 2.721], [1.539, 1.539, 2.721], [1.539, 4.618, 2.721], [1.539, 7.696, 2.721], [-1.539, 7.696, 2.721], [4.618, 4.618, 2.721], [-1.539, 3.079, 3.81], [-1.539, 6.157, 3.81], [-4.618, 6.157, 3.81], [1.539, 3.079, 3.81], [1.539, 6.157, 3.81], [1.539, 9.236, 3.81], [-1.539, 9.236, 3.81], [4.618, 6.157, 3.81], [-0.002, -0.009, 4.905], [-0.002, 3.086, 4.888], [-3.081, 3.074, 4.894], [-3.083, 6.162, 4.902], [3.084, 3.079, 4.892], [3.085, 6.157, 4.906], [-0.001, 6.166, 4.908], [-0.001, 9.233, 4.895], [-0.002, 1.546, 5.969], [-0.005, 4.62, 5.978], [-3.102, 4.608, 5.978], [3.108, 4.607, 5.982], [-3.078, 7.711, 5.992], [3.085, 7.704, 6.005], [-0.001, 10.744, 6.002], [-0.001, 7.724, 6.014], [1.562, 4.617, 7.038], [-1.568, 4.611, 7.049], [1.522, 1.581, 7.055], [-1.513, 1.55, 7.078], [1.532, 10.749, 7.085], [1.547, 7.709, 7.102], [-1.552, 7.715, 7.107], [-1.526, 10.727, 7.112], [1.558, 6.154, 8.098], [-1.56, 6.148, 8.11], [-4.654, 6.178, 8.103], [1.539, 3.106, 8.132], [4.665, 6.13, 8.142], [-1.54, 3.095, 8.148], [1.561, 9.229, 8.297], [-1.568, 9.225, 8.314], [-3.107, 6.264, 9.154], [3.103, 6.195, 9.16], [0.006, 3.453, 9.181], [0.005, 5.902, 9.203], [0.018, 12.25, 9.268], [3.228, 9.051, 9.402], [-0.015, 8.925, 9.382], [2.933, 3.051, 9.407], [1.533, 10.541, 10.058], [3.832, 7.344, 10.902], [2.221, 5.217, 10.901], [-3.764, 7.41, 10.901], [-2.188, 5.289, 10.932], [0.016, 7.274, 10.966], [0.028, 2.065, 11.179], [0.054, 12.062, 11.425], [0.07, 9.547, 12.049], [-2.101, 3.298, 12.155], [2.168, 3.303, 12.183], [0.017, 5.16, 12.186], [4.133, 5.209, 12.293], [-1.944, 7.288, 12.292], [2.015, 7.229, 12.3], [-4.038, 5.21, 12.366], [4.226, 7.392, 13.456], [-4.131, 7.393, 13.469], [0.046, 7.519, 13.585], [0.046, 3.113, 13.573], [-2.0, 9.305, 13.646], [2.102, 9.255, 13.67], [4.135, 5.454, 14.942], [-4.055, 5.449, 14.955], [0.05, 5.432, 14.877], [2.086, 3.21, 14.972], [0.048, 9.476, 14.965], [-1.989, 3.228, 14.938], [0.042, 1.063, 14.932], [-2.007, 7.269, 15.046], [2.099, 7.253, 15.085], [0.041, 3.422, 16.255], [-2.013, 9.577, 16.277], [2.116, 9.543, 16.281], [0.038, 11.395, 16.456], [-1.997, 5.226, 16.418], [2.095, 5.207, 16.439], [0.057, 1.351, 17.592], [-2.013, 7.52, 17.638], [2.099, 7.507, 17.724], [4.132, 5.314, 17.814], [-4.053, 5.3, 17.759], [0.056, 5.333, 17.784], [2.086, 3.24, 17.88], [0.043, 9.33, 17.752], [-1.988, 3.175, 17.746]]}}], "notes_on_the_results": {"notes": ["the search could add or remove atoms at the chemical potentials given, as if from a reservoir, and the interface energy includes what that gained; had the two crystals been their only source, with pure elements left over, the same cells would give 2.71 J/m², or less if those elements reacted in turn"]}, "run_times": ["structure search with the learned potential PET-MAD, 3 runs (220 to 240 atoms): 1,146 to 1,603 s each on 16 vCPUs (AMD EPYC).", "r²SCAN relaxation in our DFT code, 3 runs (220 to 240 atoms): 144 to 397 s each on 16 vCPUs (AMD EPYC, Intel Xeon).", "r²SCAN single point in our DFT code (240 atoms): 2,130 s on 16 vCPUs (Intel Xeon).", "r²SCAN single point in our DFT code, 2 runs (220 atoms): 225 to 310 s each on 16 vCPUs (AMD EPYC)."]}